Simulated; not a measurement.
{"step": "CH3CH(CH2)NC(CH3)NC(CH2)CH3* → CH3C(CH2)NC(CH3)N* + CH3CHCH2*", "face": "Cu(111)", "about": "Part of a network of reactions for the thermal atomic layer deposition of Cu on itself. The slab was cut from the crystal at rev-vdW-DF2's lattice (a = 3.608 Å), and is 6.2 Å thick, with its lowest 50% of atoms held. In rev-vdW-DF2's tests of this slab with Cl, CO and an adatom, a finer k-mesh than the energies' moved an energy of adsorption by up to 0.02 eV (1.4%), a wider cell (where the site was the same) by 0.03 eV (2.2%), and more held layers by 0.04 eV (3.0%), where the percentages are of those energies' mean size.", "method": "Plane-wave PAW DFT in our DFT code. rev-vdW-DF2 made the structures and vibrations, from starts that learned potentials proposed, and r²SCAN+rVV10, optB88-vdW and RPBE are single points on those structures. optB88-vdW is close kin to rev-vdW-DF2, so their agreement shows little, and RPBE has no dispersion, so it binds large fragments too weakly. A star marks what is adsorbed. Each fragment is alone in its cell on a clean face, where a film that grows is crowded and rough. Energies are electronic, with no zero-point energy unless they say so. The slab is Cu100, with its lowest 50 atoms held, in a cell of 1.41 nm² by 25 Å, with a dipole correction. Its k-mesh is 2×2 shifted for structures and 3×3 shifted for energies, which are extrapolated from a Gaussian smearing of 0.2 eV. Each energy had a search for lower electronic states. rev-vdW-DF2's also tested for a magnet, and the other methods have spin only where it found one. Wavenumbers are with the slab held still, so by the reduced mass the stretch of a bond to one of its atoms is too low, by up to about half where that atom is much the lighter. Reactants and products are each at their lowest found, and apart, from runs that aren't among those timed here. Atoms count as bonded within 1.22 times the sum of their covalent radii plus 0.1 Å, and hollows of different stacking aren't told apart.", "search": "The learned potential PET-MAD began 18 scans and 40 guesses with the bonds half made, and refined the lowest, which it also tried at 24 other places. Another learned potential climbed from 32 copies of the lowest tops. DFT tried 3 of the lowest paths, and a lower one may exist. Moves between sites and conformers are taken to be faster than the step. One calculator jumped between all these structures, which is the likely cause of any warning on its trajectory's energy.", "known_errors": ["Against 15 barriers of small molecules on Ru, Rh, Ir and NiAl, derived from measurements (three are those of functionals that match molecular beams, one of them RPBE), the mean absolute error was 0.41 eV (46% of the mean size) in rev-vdW-DF2, 0.50 (55%) in r²SCAN+rVV10, 0.35 (39%) in optB88-vdW and 0.16 (18%) in RPBE. On average rev-vdW-DF2 put the 7 from the gas 0.56 eV (77%) too low, the 5 splittings on the surface 0.29 eV (31%) too low and the 3 recombinations 0.28 eV (22%) too high. In rev-vdW-DF2, 29 differences between them of over 0.2 eV (0.87 on average) were 58% off, and 86% had the right sign. So rev-vdW-DF2 missed our pass mark (0.2 eV and 25%, with differences under 50% off and 85% right in sign). RPBE met it. Trends between faces are barely tested. No measured case had a halogen, a precursor or a large ligand, or was on Mo or a silicide.", "A random 162 steps were searched again on PET-MAD alone, about three times as hard and from another seed. In rev-vdW-DF2 its top was over 0.1 eV lower (about 14% of a typical barrier) in 24, and that much higher in 11. Only 10 of the lower ones were converged saddles that lead to the products, and those were at most 0.5 eV lower.", "As a test of the program alone, VASP made r²SCAN+rVV10 single points on the same structures for 1099 steps of smaller fragments without spin. Its barriers differed from our DFT code's by a mean 0.004 eV (0.6% of their mean size), and by at most 0.03."], "outcome": "The top is a saddle that was converged on DFT's forces, with a negative curvature along its mode. DFT relaxations from its two sides gave the structures before and after it. Those could stop at 0.05 eV/Å, so either may be a shelf and no true minimum.", "top_above_the_reactants_eV": {"rev-vdW-DF2": 1.22, "r²SCAN+rVV10": 1.24, "optB88-vdW": 1.18, "RPBE": 1.28, "range": "0.10 eV, 8% of their mean size (0.06 eV without RPBE)"}, "reaction_energy_eV": {"rev-vdW-DF2": 0.45, "r²SCAN+rVV10": 0.49, "optB88-vdW": 0.36, "RPBE": -0.02, "range": "0.51 eV, 155% of their mean size (0.13 eV without RPBE)", "signs": "too near zero to tell"}, "rates": {"about": "By transition-state theory, at kT/h over the highest in free energy of the top and the two sides, with no tunnelling, diffusion or count of equivalent paths. Where two fragments meet, a constant is per site, and is to be multiplied by both coverages. The adsorbate's atoms vibrate harmonically on a rigid slab, with imaginary modes and those under 50 cm⁻¹ raised to that, which understates the entropy of what is loosely bound.", "°C": [200, 300, 400], "forward": {"rev-vdW-DF2_zero_point_change_to_the_top_eV": -0.09, "rev-vdW-DF2_prefactor_over_the_top_at_300_°C_per_s": "2.4e+13", "log10_rate_constant_per_s": {"rev-vdW-DF2": [1.3, 3.5, 5.0], "r²SCAN+rVV10": [1.1, 3.3, 4.9], "optB88-vdW": [1.7, 3.8, 5.3], "RPBE": [0.6, 2.9, 4.6], "range": [1.1, 0.9, 0.7], "range_without_RPBE": [0.6, 0.5, 0.4]}}, "backward": {"rev-vdW-DF2_zero_point_change_to_the_top_eV": -0.02, "rev-vdW-DF2_prefactor_over_the_top_at_300_°C_per_s": "1.9e+11", "log10_rate_constant_per_s": {"rev-vdW-DF2": [3.3, 4.6, 5.6], "r²SCAN+rVV10": [3.6, 4.9, 5.8], "optB88-vdW": [2.8, 4.2, 5.3], "RPBE": [-2.4, 0.0, 1.6], "range": [6.0, 4.9, 4.2], "range_without_RPBE": [0.8, 0.7, 0.5]}}}, "in_rev-vdW-DF2": {"apart": {"CH3CH(CH2)NC(CH3)NC(CH2)CH3*": "C to 1 Cu (×2); N to 2 Cu; N to 1 Cu", "CH3CHCH2*": "C to 1 Cu", "CH3C(CH2)NC(CH3)N*": "N to 1 Cu; N to 3 Cu"}, "along_the_path": {"before": {"eV_against_the_top_on_the_structures_mesh": -1.21, "parting_N15–C16_Å": 1.47, "bonded": "C to 1 Cu (×2); N to 2 Cu; N to 1 Cu"}, "top": {"eV_against_the_top_on_the_structures_mesh": 0.0, "parting_N15–C16_Å": 2.1, "bonded": "C to 1 Cu (×2); N to 1 Cu; N to 2 Cu"}, "after": {"eV_against_the_top_on_the_structures_mesh": -0.79, "parting_N15–C16_Å": 3.27, "bonded": "C to 1 Cu; N to 1 Cu; N to 3 Cu"}}, "at_the_top": {"bonds_to_the_slab_Å": {"C1–Cu(s)": [2.29], "N9–Cu(s)": [2.07], "N15–Cu(s)": [1.95, 2.05], "C18–Cu(s)": [2.11]}, "own_bonds_Å": {"C1–C4": 1.38, "C4–C5": 1.5, "C4–N9": 1.41, "N9–C10": 1.36, "C10–C11": 1.51, "C10–N15": 1.35, "C16–C18": 1.42, "C16–C21": 1.5}, "bader_charge_e": -0.81, "bader_charges_e": {"C1": -0.12, "C4": 0.32, "C5": 0.02, "N9": -1.11, "C10": 0.89, "C11": 0.01, "N15": -1.04, "C16": 0.07, "C18": -0.18, "C21": 0.03}, "work_function_eV": {"clean": 5.04, "with_it": 3.96}, "d_band_centre_of_the_bonded_atoms_when_clean_eV": -2.45, "largest_move_of_a_slab_atom_Å": 0.18, "wavenumbers_cm-1": "389i 59 61 64 76 99 134 142 160 168 169 192 196 219 254 301 330 382 429 438 450 481 524 564 618 645 732 791 813 826 881 889 933 959 971 977 991 1001 1013 1020 1146 1200 1218 1284 1316 1332 1337 1345 1356 1365 1406 1412 1418 1421 1425 1432 1441 1501 2908 2915 2944 2958 2964 2969 3013 3014 3018 3031 3033 3049 3075 3121", "structure_Å": "C1 0.00 0.00 2.36; H2 -0.76 0.66 2.77; H3 -0.29 -1.04 2.21; C4 1.32 0.38 2.38; C5 1.75 1.70 2.97; H6 0.91 2.41 3.02; H7 2.12 1.52 3.99; H8 2.57 2.15 2.40; N9 2.38 -0.41 1.88; C10 2.53 -1.73 2.19; C11 1.77 -2.33 3.35; H12 0.94 -2.95 2.97; H13 1.36 -1.56 4.02; H14 2.43 -3.00 3.92; N15 3.43 -2.49 1.53; C16 4.81 -3.32 2.88; H17 3.99 -3.87 3.35; C18 5.79 -4.11 2.23; H19 6.82 -3.75 2.35; H20 5.69 -5.19 2.36; C21 5.23 -2.03 3.52; H22 5.85 -2.26 4.41; H23 4.39 -1.40 3.84; H24 5.86 -1.44 2.82; Cu(s) 0.33 0.52 0.15; Cu(s) 3.02 0.45 0.12; Cu(s) 2.94 -3.92 0.15; Cu(s) 4.36 -1.72 -0.01; Cu(s) 5.62 -3.98 0.13"}}, "notes": ["Whatever has over nine atoms other than H is in a wider cell than the rest. Each energy is taken against its own cell's clean slab."], "run_times": ["a search for a fragment's poses with the learned potential PET-MAD (124 atoms): 1,817 s on 16 vCPUs (Intel Xeon).", "a search for a step's saddles with the learned potential PET-MAD (124 atoms): 1,091 s on 16 vCPUs (Intel Xeon).", "rev-vdW-DF2 search for a saddle and its ends in our DFT code, with the learned potential PET-MAD choosing the steps (124 atoms): 1,671 s on 16 vCPUs (AMD EPYC).", "rev-vdW-DF2 relaxation of a slab in our DFT code (100 atoms): 52 s on 16 vCPUs (AMD EPYC).", "rev-vdW-DF2 single point on a slab in our DFT code, with a search for lower electronic states, 3 runs (100 to 124 atoms): 39 to 1,901 s each on 16 vCPUs (AMD EPYC, Intel Xeon).", "r²SCAN+rVV10 single point on a slab in our DFT code, with a search for lower electronic states, 2 runs (100 to 124 atoms): 264 to 385 s each on 16 vCPUs (AMD EPYC).", "optB88-vdW single point on a slab in our DFT code, with a search for lower electronic states, 2 runs (100 to 124 atoms): 100 to 194 s each on 16 vCPUs (AMD EPYC, Intel Xeon).", "RPBE single point on a slab in our DFT code, with a search for lower electronic states, 2 runs (100 to 124 atoms): 118 to 225 s each on 16 vCPUs (Intel Xeon).", "searches for saddles and their ends with a learned potential, and not DFT (124 atoms): 26 s on one shared H100.", "rev-vdW-DF2 force constants of an adsorbate by finite differences in our DFT code, 4 runs (124 atoms): 2,635 to 5,325 s each on 16 vCPUs (Intel Xeon)."]}